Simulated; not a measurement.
{"material": "amorphous Sm₀.₉Ti₀.₁O₁.₃₃N₀.₁₅ on 4H-SiC", "family": "amorphous insulators on GaN and silicon carbide", "design": {"channel": "4H-SiC", "host": "Sm", "guest": "Ti", "share": 0.1, "nitrogen": 0.1}, "what": "one periodic stack of partly crystallised Sm₀.₉Ti₀.₁O₁.₃₃N₀.₁₅ and 4H-SiC(0001), with two interfaces", "formula": "Sm33Ti4C120H24N7O59Si120", "method": "Quenched from the melt with the learned potential PET-MAD, and partly relaxed in r²SCAN (our DFT code) with the channel's inner planes held. The barriers use this stack's line-up, HSE06 edges for the channel, and dielectric-dependent PBE0 edges for the vibrating glass. The channel is two mirrored halves, whose backs are capped with hydrogen and face each other across a gap.", "check_against_measurements": {"summary": "Barriers for holes were compared with 18 photoemission values from three groups, mostly of simple oxides on GaN. A change of insulator within one group's values was 0.63 eV off, against 1.03 eV for predicting no change, but among the metal oxides alone it was hardly better than predicting no change. Barriers for electrons failed the same check (1.6 eV off, no better than no change), and oxynitrides, the interface's own dipole and the other properties are unchecked.", "properties": {"barrier for holes": {"bar": "missed, with an error in a change of 0.63 eV, where 0.5 was allowed and predicting no change gives 1.03", "least_change_taken_as_resolved": "0.65 eV"}}, "failed": {"barrier for electrons": "an error in a change of 1.63 eV, against a bar of 0.50 and 1.60 for predicting no change"}}, "known_limit": "Against 12 measured cases on GaN and SiC, ten of this method's conduction edges were within about 0.8 eV, as often high as low. MgO's was about 3 eV too low, and that of an oxide of Al and Ti 1.5 eV too high. So a change in the barrier for electrons between insulators was no better than predicting none. Where our DFT code holds a lanthanide's 4f shell in the core, it uses pslibrary's PAW files with an added f projector. That projector was set by agreement with VASP, so a repeat in VASP isn't wholly independent.", "caveats": ["The learned potential treated Sm as Y. DFT has Sm with its 4f shell in the core, so the edges leave out any 4f levels.", "By our own rule, a cell is partly crystallised if its cations' strongest Bragg peak is over half a perfect crystal's. Glassy ones have 0.15 to 0.4 of it, and some lie between.", "The hybrid's gaps of these glasses can miss those of real films by about 2 eV either way. Silica's is 9.9 eV against a measured 8.9 (Afanas'ev and Stesmans, 2000), and MgO's barriers on GaN are 2.3 eV for holes and 0.1 for electrons, against a measured 1.2 and 2.8 (Supardan and colleagues, 2019)."], "caution": "Some of these results are doubtful; see the notes after them.", "quench_ps": 13.8, "partly_crystallised": true, "strongest_bragg_peak_of_the_cations": 0.648, "barriers_ev": {"electrons": -0.042, "holes": 0.894}, "r2scan_gap_at_one_k_point_ev": 1.044, "largest_force_left_ev_angstrom": 0.063, "structure_from_learned_potential": {"lattice_angstrom": [[9.228, 5.328, 0.0], [-9.228, 5.328, 0.0], [0.0, 0.0, 45.258]], "sites_fractional": [["Si", 0.0036, 0.4985, 0.6046], ["Si", 0.1653, 0.8298, 0.6066], ["Si", 0.995, 0.9945, 0.6059], ["Si", 0.1669, 0.3333, 0.6062], ["Si", 0.3331, 0.6655, 0.6051], ["Si", 0.3296, 0.1666, 0.6098], ["Si", 0.5007, 0.5042, 0.607], ["Si", 0.6659, 0.835, 0.6058], ["Si", 0.4985, 0.9992, 0.605], ["Si", 0.6672, 0.3342, 0.6089], ["Si", 0.8338, 0.6691, 0.6046], ["Si", 0.8384, 0.1661, 0.6047], ["C", 0.1675, 0.6663, 0.5914], ["C", 0.3313, 0.0006, 0.5931], ["C", 0.1643, 0.1647, 0.5932], ["C", 0.3331, 0.4992, 0.592], ["C", 0.4991, 0.8327, 0.5915], ["C", 0.4996, 0.3334, 0.5942], ["C", 0.6665, 0.6685, 0.5918], ["C", 0.832, 0.9979, 0.591], ["C", 0.6684, 0.1681, 0.593], ["C", 0.8337, 0.4993, 0.5929], ["C", 0.0013, 0.8326, 0.5915], ["C", 0.0021, 0.333, 0.591], ["Si", 0.1669, 0.6669, 0.5498], ["Si", 0.3326, 0.0005, 0.5507], ["Si", 0.1666, 0.1663, 0.5508], ["Si", 0.3332, 0.4995, 0.5501], ["Si", 0.4999, 0.8332, 0.5498], ["Si", 0.4998, 0.3329, 0.5513], ["Si", 0.6663, 0.6669, 0.55], ["Si", 0.833, 0.9994, 0.5497], ["Si", 0.6668, 0.1674, 0.5505], ["Si", 0.8328, 0.4993, 0.5504], ["Si", 0.0006, 0.8335, 0.5499], ["Si", 0.0006, 0.3332, 0.5496], ["C", 0.1667, 0.5, 0.5361], ["C", 0.3333, 0.8333, 0.5361], ["C", 0.1667, 1.0, 0.5361], ["C", 0.3333, 0.3333, 0.5361], ["C", 0.5, 0.6667, 0.5361], ["C", 0.5, 0.1667, 0.5361], ["C", 0.6667, 0.5, 0.5361], ["C", 0.8333, 0.8333, 0.5361], ["C", 0.6667, 1.0, 0.5361], ["C", 0.8333, 0.3333, 0.5361], ["C", 0.0, 0.6667, 0.5361], ["C", 0.0, 0.1667, 0.5361], ["Si", 0.1667, 0.5, 0.4942], ["Si", 0.3333, 0.8333, 0.4942], ["Si", 0.1667, 1.0, 0.4942], ["Si", 0.3333, 0.3333, 0.4942], ["Si", 0.5, 0.6667, 0.4942], ["Si", 0.5, 0.1667, 0.4942], ["Si", 0.6667, 0.5, 0.4942], ["Si", 0.8333, 0.8333, 0.4942], ["Si", 0.6667, 1.0, 0.4942], ["Si", 0.8333, 0.3333, 0.4942], ["Si", 0.0, 0.6667, 0.4942], ["Si", 0.0, 0.1667, 0.4942], ["C", 0.1667, 0.6667, 0.4803], ["C", 0.3333, 0.0, 0.4803], ["C", 0.1667, 0.1667, 0.4803], ["C", 0.3333, 0.5, 0.4803], ["C", 0.5, 0.8333, 0.4803], ["C", 0.5, 0.3333, 0.4803], ["C", 0.6667, 0.6667, 0.4803], ["C", 0.8333, 0.0, 0.4803], ["C", 0.6667, 0.1667, 0.4803], ["C", 0.8333, 0.5, 0.4803], ["C", 0.0, 0.8333, 0.4803], ["C", 0.0, 0.3333, 0.4803], ["Si", 0.1667, 0.6667, 0.4386], ["Si", 0.3333, 0.0, 0.4386], ["Si", 0.1667, 0.1667, 0.4386], ["Si", 0.3333, 0.5, 0.4386], ["Si", 0.5, 0.8333, 0.4386], ["Si", 0.5, 0.3333, 0.4386], ["Si", 0.6667, 0.6667, 0.4386], ["Si", 0.8333, 0.0, 0.4386], ["Si", 0.6667, 0.1667, 0.4386], ["Si", 0.8333, 0.5, 0.4386], ["Si", 0.0, 0.8333, 0.4386], ["Si", 0.0, 0.3333, 0.4386], ["C", 1.0, 0.5, 0.4248], ["C", 0.1667, 0.8333, 0.4248], ["C", 0.0, 0.0, 0.4248], ["C", 0.1667, 0.3333, 0.4248], ["C", 0.3333, 0.6667, 0.4248], ["C", 0.3333, 0.1667, 0.4248], ["C", 0.5, 0.5, 0.4248], ["C", 0.6667, 0.8333, 0.4248], ["C", 0.5, 1.0, 0.4248], ["C", 0.6667, 0.3333, 0.4248], ["C", 0.8333, 0.6667, 0.4248], ["C", 0.8333, 0.1667, 0.4248], ["Si", 1.0, 0.5, 0.383], ["Si", 0.1667, 0.8333, 0.383], ["Si", 0.0, 0.0, 0.383], ["Si", 0.1667, 0.3333, 0.383], ["Si", 0.3333, 0.6667, 0.383], ["Si", 0.3333, 0.1667, 0.383], ["Si", 0.5, 0.5, 0.383], ["Si", 0.6667, 0.8333, 0.383], ["Si", 0.5, 1.0, 0.383], ["Si", 0.6667, 0.3333, 0.383], ["Si", 0.8333, 0.6667, 0.383], ["Si", 0.8333, 0.1667, 0.383], ["C", 0.1667, 0.6667, 0.369], ["C", 0.3333, 0.0, 0.369], ["C", 0.1667, 0.1667, 0.369], ["C", 0.3333, 0.5, 0.369], ["C", 0.5, 0.8333, 0.369], ["C", 0.5, 0.3333, 0.369], ["C", 0.6667, 0.6667, 0.369], ["C", 0.8333, 0.0, 0.369], ["C", 0.6667, 0.1667, 0.369], ["C", 0.8333, 0.5, 0.369], ["C", 0.0, 0.8333, 0.369], ["C", 0.0, 0.3333, 0.369], ["H", 0.1667, 0.6667, 0.3454], ["H", 0.3333, 0.0, 0.3454], ["H", 0.1667, 0.1667, 0.3454], ["H", 0.3333, 0.5, 0.3454], ["H", 0.5, 0.8333, 0.3454], ["H", 0.5, 0.3333, 0.3454], ["H", 0.6667, 0.6667, 0.3454], ["H", 0.8333, 0.0, 0.3454], ["H", 0.6667, 0.1667, 0.3454], ["H", 0.8333, 0.5, 0.3454], ["H", 0.0, 0.8333, 0.3454], ["H", 0.0, 0.3333, 0.3454], ["Si", 0.0058, 0.5055, 0.0009], ["Si", 0.1665, 0.8321, 0.9992], ["Si", 0.9978, 0.9995, 0.9994], ["Si", 0.165, 0.3329, 0.9987], ["Si", 0.3299, 0.6665, 0.0016], ["Si", 0.3368, 0.1739, 0.9993], ["Si", 0.4979, 0.5037, 0.0015], ["Si", 0.666, 0.8333, 0.998], ["Si", 0.5005, 0.0016, 0.0077], ["Si", 0.668, 0.3378, 0.9997], ["Si", 0.8324, 0.6653, 0.9988], ["Si", 0.8388, 0.1709, 0.9975], ["C", 0.1686, 0.6711, 0.0153], ["C", 0.333, 0.0027, 0.0133], ["C", 0.1669, 0.1665, 0.0133], ["C", 0.3305, 0.5004, 0.0145], ["C", 0.5003, 0.8339, 0.014], ["C", 0.5019, 0.3375, 0.014], ["C", 0.6671, 0.669, 0.0138], ["C", 0.8312, 0.0013, 0.0127], ["C", 0.6691, 0.1692, 0.0128], ["C", 0.8347, 0.5008, 0.0139], ["C", 0.0005, 0.8332, 0.013], ["C", 0.0003, 0.3348, 0.0138], ["Si", 0.1664, 0.6671, 0.0562], ["Si", 0.3322, 0.0003, 0.0561], ["Si", 0.1665, 0.1668, 0.0551], ["Si", 0.332, 0.4993, 0.0559], ["Si", 0.5005, 0.8329, 0.0564], ["Si", 0.5004, 0.3346, 0.0557], ["Si", 0.6674, 0.6675, 0.0554], ["Si", 0.8333, 0.0003, 0.0548], ["Si", 0.6683, 0.1679, 0.0559], ["Si", 0.8335, 0.5005, 0.0554], ["Si", 0.9998, 0.8329, 0.055], ["Si", 0.0002, 0.3331, 0.0553], ["C", 0.1667, 0.5, 0.0694], ["C", 0.3333, 0.8333, 0.0694], ["C", 0.1667, 1.0, 0.0694], ["C", 0.3333, 0.3333, 0.0694], ["C", 0.5, 0.6667, 0.0694], ["C", 0.5, 0.1667, 0.0694], ["C", 0.6667, 0.5, 0.0694], ["C", 0.8333, 0.8333, 0.0694], ["C", 0.6667, 1.0, 0.0694], ["C", 0.8333, 0.3333, 0.0694], ["C", 0.0, 0.6667, 0.0694], ["C", 0.0, 0.1667, 0.0694], ["Si", 0.1667, 0.5, 0.1113], ["Si", 0.3333, 0.8333, 0.1113], ["Si", 0.1667, 1.0, 0.1113], ["Si", 0.3333, 0.3333, 0.1113], ["Si", 0.5, 0.6667, 0.1113], ["Si", 0.5, 0.1667, 0.1113], ["Si", 0.6667, 0.5, 0.1113], ["Si", 0.8333, 0.8333, 0.1113], ["Si", 0.6667, 1.0, 0.1113], ["Si", 0.8333, 0.3333, 0.1113], ["Si", 0.0, 0.6667, 0.1113], ["Si", 0.0, 0.1667, 0.1113], ["C", 0.1667, 0.6667, 0.1252], ["C", 0.3333, 0.0, 0.1252], ["C", 0.1667, 0.1667, 0.1252], ["C", 0.3333, 0.5, 0.1252], ["C", 0.5, 0.8333, 0.1252], ["C", 0.5, 0.3333, 0.1252], ["C", 0.6667, 0.6667, 0.1252], ["C", 0.8333, 0.0, 0.1252], ["C", 0.6667, 0.1667, 0.1252], ["C", 0.8333, 0.5, 0.1252], ["C", 0.0, 0.8333, 0.1252], ["C", 0.0, 0.3333, 0.1252], ["Si", 0.1667, 0.6667, 0.1669], ["Si", 0.3333, 0.0, 0.1669], ["Si", 0.1667, 0.1667, 0.1669], ["Si", 0.3333, 0.5, 0.1669], ["Si", 0.5, 0.8333, 0.1669], ["Si", 0.5, 0.3333, 0.1669], ["Si", 0.6667, 0.6667, 0.1669], ["Si", 0.8333, 0.0, 0.1669], ["Si", 0.6667, 0.1667, 0.1669], ["Si", 0.8333, 0.5, 0.1669], ["Si", 0.0, 0.8333, 0.1669], ["Si", 0.0, 0.3333, 0.1669], ["C", 1.0, 0.5, 0.1807], ["C", 0.1667, 0.8333, 0.1807], ["C", 0.0, 0.0, 0.1807], ["C", 0.1667, 0.3333, 0.1807], ["C", 0.3333, 0.6667, 0.1807], ["C", 0.3333, 0.1667, 0.1807], ["C", 0.5, 0.5, 0.1807], ["C", 0.6667, 0.8333, 0.1807], ["C", 0.5, 1.0, 0.1807], ["C", 0.6667, 0.3333, 0.1807], ["C", 0.8333, 0.6667, 0.1807], ["C", 0.8333, 0.1667, 0.1807], ["Si", 1.0, 0.5, 0.2225], ["Si", 0.1667, 0.8333, 0.2225], ["Si", 0.0, 0.0, 0.2225], ["Si", 0.1667, 0.3333, 0.2225], ["Si", 0.3333, 0.6667, 0.2225], ["Si", 0.3333, 0.1667, 0.2225], ["Si", 0.5, 0.5, 0.2225], ["Si", 0.6667, 0.8333, 0.2225], ["Si", 0.5, 1.0, 0.2225], ["Si", 0.6667, 0.3333, 0.2225], ["Si", 0.8333, 0.6667, 0.2225], ["Si", 0.8333, 0.1667, 0.2225], ["C", 0.1667, 0.6667, 0.2365], ["C", 0.3333, 0.0, 0.2365], ["C", 0.1667, 0.1667, 0.2365], ["C", 0.3333, 0.5, 0.2365], ["C", 0.5, 0.8333, 0.2365], ["C", 0.5, 0.3333, 0.2365], ["C", 0.6667, 0.6667, 0.2365], ["C", 0.8333, 0.0, 0.2365], ["C", 0.6667, 0.1667, 0.2365], ["C", 0.8333, 0.5, 0.2365], ["C", 0.0, 0.8333, 0.2365], ["C", 0.0, 0.3333, 0.2365], ["H", 0.1667, 0.6667, 0.2601], ["H", 0.3333, 0.0, 0.2601], ["H", 0.1667, 0.1667, 0.2601], ["H", 0.3333, 0.5, 0.2601], ["H", 0.5, 0.8333, 0.2601], ["H", 0.5, 0.3333, 0.2601], ["H", 0.6667, 0.6667, 0.2601], ["H", 0.8333, 0.0, 0.2601], ["H", 0.6667, 0.1667, 0.2601], ["H", 0.8333, 0.5, 0.2601], ["H", 0.0, 0.8333, 0.2601], ["H", 0.0, 0.3333, 0.2601], ["O", 0.2963, 0.8067, 0.823], ["Sm", 0.542, 0.9077, 0.8084], ["Sm", 0.7812, 0.1018, 0.8651], ["O", 0.6009, 0.6246, 0.9136], ["Sm", 0.7842, 0.7896, 0.6751], ["Sm", 0.1656, 0.544, 0.8067], ["N", 0.6412, 0.8112, 0.9605], ["Sm", 0.6756, 0.4787, 0.7413], ["O", 0.1833, 0.8339, 0.9632], ["O", 0.0204, 0.9305, 0.7988], ["O", 0.7501, 0.3057, 0.8487], ["Sm", 0.8681, 0.5312, 0.6676], ["O", 0.5373, 0.0267, 0.867], ["O", 0.9389, 0.2806, 0.9001], ["O", 0.0141, 0.1459, 0.8468], ["O", 0.8543, 0.1654, 0.6408], ["O", 0.4771, 0.021, 0.6972], ["O", 0.6628, 0.4891, 0.7918], ["O", 0.2368, 0.9457, 0.7523], ["N", 0.6757, 0.3392, 0.6483], ["Sm", 0.4958, 0.0903, 0.743], ["O", 0.3549, 0.1834, 0.9638], ["O", 0.8216, 0.947, 0.8918], ["Ti", 0.1537, 0.4596, 0.8932], ["O", 0.9171, 0.6864, 0.7527], ["O", 0.1619, 0.3374, 0.6428], ["O", 0.3321, 0.663, 0.6416], ["Ti", 0.4879, 0.6577, 0.9419], ["O", 0.0666, 0.9768, 0.9102], ["Sm", 0.5495, 0.3904, 0.9307], ["O", 0.8451, 0.1487, 0.699], ["O", 0.0282, 0.5288, 0.9655], ["Sm", 0.9927, 0.146, 0.7988], ["N", 0.2744, 0.345, 0.7973], ["O", 0.8254, 0.66, 0.9633], ["O", 0.0151, 0.4965, 0.641], ["O", 0.5318, 0.919, 0.7605], ["N", 0.3206, 0.1686, 0.6482], ["Sm", 0.2559, 0.3087, 0.8504], ["Sm", 0.0248, 0.1524, 0.6718], ["Sm", 0.4982, 0.3627, 0.6715], ["O", 0.2116, 0.3218, 0.8991], ["O", 0.9939, 0.5023, 0.7059], ["Sm", 0.8742, 0.6821, 0.8038], ["O", 0.4462, 0.2711, 0.7223], ["O", 0.7346, 0.4347, 0.903], ["O", 0.9832, 0.9932, 0.9636], ["O", 0.483, 0.6681, 0.7974], ["O", 0.4936, 0.4523, 0.8417], ["O", 0.3037, 0.6998, 0.7042], ["Sm", 0.483, 0.8214, 0.6725], ["O", 0.1608, 0.8174, 0.6428], ["O", 0.8358, 0.6773, 0.6409], ["Sm", 0.8328, 0.8159, 0.9313], ["O", 0.7666, 0.0871, 0.814], ["Ti", 0.4724, 0.4918, 0.7979], ["Sm", 0.2649, 0.9829, 0.8056], ["O", 0.5654, 0.8074, 0.8517], ["Sm", 0.4619, 0.7076, 0.7429], ["Sm", 0.6838, 0.1531, 0.6684], ["O", 0.6623, 0.839, 0.6424], ["Sm", 0.3692, 0.7904, 0.8703], ["Sm", 0.9452, 0.3004, 0.7335], ["Sm", 0.898, 0.5256, 0.8669], ["Sm", 0.0226, 0.9273, 0.7456], ["O", 0.7153, 0.5603, 0.6961], ["Sm", 0.2553, 0.9821, 0.6743], ["O", 0.333, 0.6708, 0.9656], ["N", 0.199, 0.5064, 0.8553], ["Sm", 0.7642, 0.3029, 0.8001], ["O", 0.4846, 0.511, 0.7526], ["O", 0.4827, 0.5063, 0.9651], ["O", 0.1613, 0.347, 0.7073], ["O", 0.9736, 0.9776, 0.6419], ["O", 0.4999, 0.9937, 0.6414], ["N", 0.0594, 0.5738, 0.9075], ["O", 0.0401, 0.1384, 0.7514], ["Sm", 0.1333, 0.6943, 0.734], ["O", 0.3324, 0.6308, 0.912], ["Sm", 0.5142, 0.2083, 0.859], ["Sm", 0.1752, 0.5096, 0.6735], ["O", 0.03, 0.9411, 0.6978], ["Sm", 0.0094, 0.9508, 0.8635], ["Sm", 0.8638, 0.3825, 0.934], ["O", 0.6711, 0.3375, 0.9639], ["Sm", 0.6335, 0.6623, 0.865], ["O", 0.8478, 0.1868, 0.9616], ["O", 0.9598, 0.5468, 0.8162], ["O", 0.6135, 0.7803, 0.7044], ["Ti", 0.1987, 0.6885, 0.9343], ["O", 0.2609, 0.0899, 0.8468], ["O", 0.9773, 0.3354, 0.7837], ["Sm", 0.2704, 0.0263, 0.9277], ["O", 0.5034, 0.5196, 0.6429], ["O", 0.7221, 0.2927, 0.7489], ["N", 0.8582, 0.7117, 0.8539], ["O", 0.4282, 0.2116, 0.9021], ["Sm", 0.2789, 0.3094, 0.7431], ["O", 0.5014, 0.1184, 0.8006], ["Sm", 0.029, 0.1706, 0.9292], ["O", 0.2988, 0.854, 0.9115], ["O", 0.2289, 0.6154, 0.7616], ["O", 0.1584, 0.3229, 0.9634]]}, "structure_after_r2scan": {"lattice_angstrom": [[9.228, 5.328, 0.0], [-9.228, 5.328, 0.0], [0.0, 0.0, 45.258]], "sites_fractional": [["Si", 0.0041, 0.4948, 0.603], ["Si", 0.1604, 0.8244, 0.6055], ["Si", 0.9958, 0.9933, 0.6042], ["Si", 0.1677, 0.3318, 0.6038], ["Si", 0.3326, 0.6659, 0.6038], ["Si", 0.3293, 0.1657, 0.6086], ["Si", 0.4997, 0.5066, 0.6059], ["Si", 0.6682, 0.8352, 0.6043], ["Si", 0.4991, 0.9995, 0.6049], ["Si", 0.6706, 0.336, 0.6083], ["Si", 0.8316, 0.6685, 0.6026], ["Si", 0.839, 0.1641, 0.6039], ["C", 0.1667, 0.6646, 0.5904], ["C", 0.3299, 0.9978, 0.5931], ["C", 0.1651, 0.1633, 0.5918], ["C", 0.3329, 0.4998, 0.5907], ["C", 0.5001, 0.8336, 0.5912], ["C", 0.5004, 0.3345, 0.5941], ["C", 0.6651, 0.6677, 0.5904], ["C", 0.8331, 0.9975, 0.5899], ["C", 0.6689, 0.1677, 0.5927], ["C", 0.8355, 0.4998, 0.592], ["C", 0.0004, 0.8311, 0.5902], ["C", 0.0015, 0.33, 0.5897], ["Si", 0.1667, 0.6666, 0.5493], ["Si", 0.3322, 0.9997, 0.5507], ["Si", 0.1666, 0.1658, 0.5501], ["Si", 0.3334, 0.4998, 0.5496], ["Si", 0.5001, 0.8334, 0.5497], ["Si", 0.5, 0.3333, 0.5512], ["Si", 0.6659, 0.6668, 0.5494], ["Si", 0.8332, 0.9994, 0.5492], ["Si", 0.667, 0.1673, 0.5504], ["Si", 0.8332, 0.4994, 0.55], ["Si", 0.0006, 0.8333, 0.5493], ["Si", 0.0003, 0.3325, 0.549], ["C", 0.1667, 0.5, 0.5361], ["C", 0.3333, 0.8333, 0.5361], ["C", 0.1667, 1.0, 0.5361], ["C", 0.3333, 0.3333, 0.5361], ["C", 0.5, 0.6667, 0.5361], ["C", 0.5, 0.1667, 0.5361], ["C", 0.6667, 0.5, 0.5361], ["C", 0.8333, 0.8333, 0.5361], ["C", 0.6667, 1.0, 0.5361], ["C", 0.8333, 0.3333, 0.5361], ["C", 0.0, 0.6667, 0.5361], ["C", 0.0, 0.1667, 0.5361], ["Si", 0.1667, 0.5, 0.4942], ["Si", 0.3333, 0.8333, 0.4942], ["Si", 0.1667, 1.0, 0.4942], ["Si", 0.3333, 0.3333, 0.4942], ["Si", 0.5, 0.6667, 0.4942], ["Si", 0.5, 0.1667, 0.4942], ["Si", 0.6667, 0.5, 0.4942], ["Si", 0.8333, 0.8333, 0.4942], ["Si", 0.6667, 1.0, 0.4942], ["Si", 0.8333, 0.3333, 0.4942], ["Si", 0.0, 0.6667, 0.4942], ["Si", 0.0, 0.1667, 0.4942], ["C", 0.1667, 0.6667, 0.4803], ["C", 0.3333, 0.0, 0.4803], ["C", 0.1667, 0.1667, 0.4803], ["C", 0.3333, 0.5, 0.4803], ["C", 0.5, 0.8333, 0.4803], ["C", 0.5, 0.3333, 0.4803], ["C", 0.6667, 0.6667, 0.4803], ["C", 0.8333, 0.0, 0.4803], ["C", 0.6667, 0.1667, 0.4803], ["C", 0.8333, 0.5, 0.4803], ["C", 0.0, 0.8333, 0.4803], ["C", 0.0, 0.3333, 0.4803], ["Si", 0.1667, 0.6667, 0.4386], ["Si", 0.3333, 0.0, 0.4386], ["Si", 0.1667, 0.1667, 0.4386], ["Si", 0.3333, 0.5, 0.4386], ["Si", 0.5, 0.8333, 0.4386], ["Si", 0.5, 0.3333, 0.4386], ["Si", 0.6667, 0.6667, 0.4386], ["Si", 0.8333, 0.0, 0.4386], ["Si", 0.6667, 0.1667, 0.4386], ["Si", 0.8333, 0.5, 0.4386], ["Si", 0.0, 0.8333, 0.4386], ["Si", 0.0, 0.3333, 0.4386], ["C", 1.0, 0.5, 0.4248], ["C", 0.1667, 0.8333, 0.4248], ["C", 0.0, 0.0, 0.4248], ["C", 0.1667, 0.3333, 0.4248], ["C", 0.3333, 0.6667, 0.4248], ["C", 0.3333, 0.1667, 0.4248], ["C", 0.5, 0.5, 0.4248], ["C", 0.6667, 0.8333, 0.4248], ["C", 0.5, 1.0, 0.4248], ["C", 0.6667, 0.3333, 0.4248], ["C", 0.8333, 0.6667, 0.4248], ["C", 0.8333, 0.1667, 0.4248], ["Si", 1.0, 0.5, 0.383], ["Si", 0.1667, 0.8333, 0.383], ["Si", 0.0, 0.0, 0.383], ["Si", 0.1667, 0.3333, 0.383], ["Si", 0.3333, 0.6667, 0.383], ["Si", 0.3333, 0.1667, 0.383], ["Si", 0.5, 0.5, 0.383], ["Si", 0.6667, 0.8333, 0.383], ["Si", 0.5, 1.0, 0.383], ["Si", 0.6667, 0.3333, 0.383], ["Si", 0.8333, 0.6667, 0.383], ["Si", 0.8333, 0.1667, 0.383], ["C", 0.1667, 0.6667, 0.369], ["C", 0.3333, 0.0, 0.369], ["C", 0.1667, 0.1667, 0.369], ["C", 0.3333, 0.5, 0.369], ["C", 0.5, 0.8333, 0.369], ["C", 0.5, 0.3333, 0.369], ["C", 0.6667, 0.6667, 0.369], ["C", 0.8333, 0.0, 0.369], ["C", 0.6667, 0.1667, 0.369], ["C", 0.8333, 0.5, 0.369], ["C", 0.0, 0.8333, 0.369], ["C", 0.0, 0.3333, 0.369], ["H", 0.1667, 0.6667, 0.3454], ["H", 0.3333, 0.0, 0.3454], ["H", 0.1667, 0.1667, 0.3454], ["H", 0.3333, 0.5, 0.3454], ["H", 0.5, 0.8333, 0.3454], ["H", 0.5, 0.3333, 0.3454], ["H", 0.6667, 0.6667, 0.3454], ["H", 0.8333, 0.0, 0.3454], ["H", 0.6667, 0.1667, 0.3454], ["H", 0.8333, 0.5, 0.3454], ["H", 0.0, 0.8333, 0.3454], ["H", 0.0, 0.3333, 0.3454], ["Si", 0.0053, 0.5044, 0.0013], ["Si", 0.1638, 0.83, 0.0], ["Si", 0.9981, 0.9975, 0.0004], ["Si", 0.1653, 0.3339, 0.0], ["Si", 0.3291, 0.6658, 0.0026], ["Si", 0.3357, 0.1742, 0.0001], ["Si", 0.4965, 0.5041, 0.0024], ["Si", 0.6655, 0.8334, 0.9983], ["Si", 0.4997, 0.0004, 0.0077], ["Si", 0.6653, 0.3343, 0.0002], ["Si", 0.8298, 0.6603, 0.999], ["Si", 0.8378, 0.1694, 0.9984], ["C", 0.1675, 0.6699, 0.0157], ["C", 0.3321, 0.0019, 0.0133], ["C", 0.166, 0.1659, 0.0139], ["C", 0.3301, 0.5005, 0.0155], ["C", 0.4999, 0.8335, 0.0143], ["C", 0.5012, 0.3376, 0.0144], ["C", 0.667, 0.6687, 0.0139], ["C", 0.8315, 0.0004, 0.0131], ["C", 0.668, 0.1673, 0.0134], ["C", 0.8335, 0.4979, 0.0141], ["C", 0.9978, 0.8301, 0.0135], ["C", 0.9995, 0.3344, 0.0143], ["Si", 0.1661, 0.6667, 0.0564], ["Si", 0.3322, 0.0001, 0.0562], ["Si", 0.1665, 0.1668, 0.0554], ["Si", 0.3318, 0.4994, 0.0563], ["Si", 0.5005, 0.8329, 0.0566], ["Si", 0.5004, 0.3348, 0.0558], ["Si", 0.6677, 0.6676, 0.0554], ["Si", 0.8331, 0.9999, 0.055], ["Si", 0.668, 0.1674, 0.0562], ["Si", 0.8332, 0.4999, 0.0555], ["Si", 0.999, 0.8319, 0.0552], ["Si", 0.9999, 0.3331, 0.0555], ["C", 0.1667, 0.5, 0.0694], ["C", 0.3333, 0.8333, 0.0694], ["C", 0.1667, 1.0, 0.0694], ["C", 0.3333, 0.3333, 0.0694], ["C", 0.5, 0.6667, 0.0694], ["C", 0.5, 0.1667, 0.0694], ["C", 0.6667, 0.5, 0.0694], ["C", 0.8333, 0.8333, 0.0694], ["C", 0.6667, 1.0, 0.0694], ["C", 0.8333, 0.3333, 0.0694], ["C", 0.0, 0.6667, 0.0694], ["C", 0.0, 0.1667, 0.0694], ["Si", 0.1667, 0.5, 0.1113], ["Si", 0.3333, 0.8333, 0.1113], ["Si", 0.1667, 1.0, 0.1113], ["Si", 0.3333, 0.3333, 0.1113], ["Si", 0.5, 0.6667, 0.1113], ["Si", 0.5, 0.1667, 0.1113], ["Si", 0.6667, 0.5, 0.1113], ["Si", 0.8333, 0.8333, 0.1113], ["Si", 0.6667, 1.0, 0.1113], ["Si", 0.8333, 0.3333, 0.1113], ["Si", 0.0, 0.6667, 0.1113], ["Si", 0.0, 0.1667, 0.1113], ["C", 0.1667, 0.6667, 0.1252], ["C", 0.3333, 0.0, 0.1252], ["C", 0.1667, 0.1667, 0.1252], ["C", 0.3333, 0.5, 0.1252], ["C", 0.5, 0.8333, 0.1252], ["C", 0.5, 0.3333, 0.1252], ["C", 0.6667, 0.6667, 0.1252], ["C", 0.8333, 0.0, 0.1252], ["C", 0.6667, 0.1667, 0.1252], ["C", 0.8333, 0.5, 0.1252], ["C", 0.0, 0.8333, 0.1252], ["C", 0.0, 0.3333, 0.1252], ["Si", 0.1667, 0.6667, 0.1669], ["Si", 0.3333, 0.0, 0.1669], ["Si", 0.1667, 0.1667, 0.1669], ["Si", 0.3333, 0.5, 0.1669], ["Si", 0.5, 0.8333, 0.1669], ["Si", 0.5, 0.3333, 0.1669], ["Si", 0.6667, 0.6667, 0.1669], ["Si", 0.8333, 0.0, 0.1669], ["Si", 0.6667, 0.1667, 0.1669], ["Si", 0.8333, 0.5, 0.1669], ["Si", 0.0, 0.8333, 0.1669], ["Si", 0.0, 0.3333, 0.1669], ["C", 1.0, 0.5, 0.1807], ["C", 0.1667, 0.8333, 0.1807], ["C", 0.0, 0.0, 0.1807], ["C", 0.1667, 0.3333, 0.1807], ["C", 0.3333, 0.6667, 0.1807], ["C", 0.3333, 0.1667, 0.1807], ["C", 0.5, 0.5, 0.1807], ["C", 0.6667, 0.8333, 0.1807], ["C", 0.5, 1.0, 0.1807], ["C", 0.6667, 0.3333, 0.1807], ["C", 0.8333, 0.6667, 0.1807], ["C", 0.8333, 0.1667, 0.1807], ["Si", 1.0, 0.5, 0.2225], ["Si", 0.1667, 0.8333, 0.2225], ["Si", 0.0, 0.0, 0.2225], ["Si", 0.1667, 0.3333, 0.2225], ["Si", 0.3333, 0.6667, 0.2225], ["Si", 0.3333, 0.1667, 0.2225], ["Si", 0.5, 0.5, 0.2225], ["Si", 0.6667, 0.8333, 0.2225], ["Si", 0.5, 1.0, 0.2225], ["Si", 0.6667, 0.3333, 0.2225], ["Si", 0.8333, 0.6667, 0.2225], ["Si", 0.8333, 0.1667, 0.2225], ["C", 0.1667, 0.6667, 0.2365], ["C", 0.3333, 0.0, 0.2365], ["C", 0.1667, 0.1667, 0.2365], ["C", 0.3333, 0.5, 0.2365], ["C", 0.5, 0.8333, 0.2365], ["C", 0.5, 0.3333, 0.2365], ["C", 0.6667, 0.6667, 0.2365], ["C", 0.8333, 0.0, 0.2365], ["C", 0.6667, 0.1667, 0.2365], ["C", 0.8333, 0.5, 0.2365], ["C", 0.0, 0.8333, 0.2365], ["C", 0.0, 0.3333, 0.2365], ["H", 0.1667, 0.6667, 0.2601], ["H", 0.3333, 0.0, 0.2601], ["H", 0.1667, 0.1667, 0.2601], ["H", 0.3333, 0.5, 0.2601], ["H", 0.5, 0.8333, 0.2601], ["H", 0.5, 0.3333, 0.2601], ["H", 0.6667, 0.6667, 0.2601], ["H", 0.8333, 0.0, 0.2601], ["H", 0.6667, 0.1667, 0.2601], ["H", 0.8333, 0.5, 0.2601], ["H", 0.0, 0.8333, 0.2601], ["H", 0.0, 0.3333, 0.2601], ["O", 0.2915, 0.7939, 0.8215], ["Sm", 0.5295, 0.8779, 0.8043], ["Sm", 0.7678, 0.0696, 0.864], ["O", 0.5917, 0.6179, 0.915], ["Sm", 0.7992, 0.7986, 0.6743], ["Sm", 0.1811, 0.5307, 0.8066], ["N", 0.6421, 0.8168, 0.9603], ["Sm", 0.6962, 0.4641, 0.7395], ["O", 0.1733, 0.8276, 0.964], ["O", 0.0196, 0.9138, 0.7991], ["O", 0.7618, 0.2812, 0.8486], ["Sm", 0.8954, 0.5556, 0.6657], ["O", 0.538, 0.0256, 0.875], ["O", 0.9442, 0.2814, 0.9004], ["O", 0.0183, 0.1323, 0.8499], ["O", 0.8582, 0.1604, 0.6395], ["O", 0.4877, 0.0059, 0.6967], ["O", 0.6638, 0.4532, 0.7922], ["O", 0.2476, 0.998, 0.7503], ["N", 0.6868, 0.349, 0.647], ["Sm", 0.5047, 0.0798, 0.7423], ["O", 0.3524, 0.188, 0.9645], ["O", 0.7994, 0.8937, 0.8869], ["Ti", 0.158, 0.4599, 0.8951], ["O", 0.9341, 0.6725, 0.7527], ["O", 0.1713, 0.3339, 0.6399], ["O", 0.3298, 0.6682, 0.64], ["Ti", 0.4846, 0.6608, 0.943], ["O", 0.057, 0.9785, 0.9102], ["Sm", 0.5337, 0.3853, 0.9322], ["O", 0.8813, 0.1693, 0.6979], ["O", 0.0296, 0.5274, 0.9658], ["Sm", 0.0042, 0.1308, 0.8004], ["N", 0.2837, 0.3014, 0.7979], ["O", 0.818, 0.6415, 0.9633], ["O", 0.0157, 0.4821, 0.6389], ["O", 0.4268, 0.8442, 0.7581], ["N", 0.3209, 0.166, 0.6468], ["Sm", 0.2659, 0.287, 0.8579], ["Sm", 0.0512, 0.1517, 0.671], ["Sm", 0.5044, 0.371, 0.6703], ["O", 0.2236, 0.3339, 0.9045], ["O", 0.0142, 0.5158, 0.7049], ["Sm", 0.8734, 0.6612, 0.8036], ["O", 0.4813, 0.2624, 0.7181], ["O", 0.7082, 0.4002, 0.8998], ["O", 0.9905, 0.9885, 0.9646], ["O", 0.4639, 0.629, 0.7964], ["O", 0.4994, 0.4369, 0.8417], ["O", 0.3171, 0.6859, 0.7028], ["Sm", 0.4962, 0.8214, 0.6717], ["O", 0.1421, 0.7999, 0.6418], ["O", 0.8245, 0.6758, 0.6383], ["Sm", 0.8305, 0.8083, 0.9322], ["O", 0.7638, 0.0558, 0.8116], ["Ti", 0.472, 0.4557, 0.7986], ["Sm", 0.2716, 0.9857, 0.8046], ["O", 0.5606, 0.8093, 0.8502], ["Sm", 0.4484, 0.656, 0.7402], ["Sm", 0.7026, 0.1665, 0.6698], ["O", 0.672, 0.8436, 0.6406], ["Sm", 0.3613, 0.7905, 0.8712], ["Sm", 0.9857, 0.318, 0.7359], ["Sm", 0.9071, 0.5063, 0.8661], ["Sm", 0.0084, 0.9115, 0.7438], ["O", 0.7261, 0.5668, 0.6953], ["Sm", 0.2729, 0.9773, 0.6721], ["O", 0.3333, 0.6723, 0.9665], ["N", 0.2017, 0.4936, 0.8569], ["Sm", 0.7677, 0.2845, 0.7994], ["O", 0.492, 0.4746, 0.7539], ["O", 0.4787, 0.5117, 0.9664], ["O", 0.2153, 0.3475, 0.7055], ["O", 0.9787, 0.9731, 0.6398], ["O", 0.4994, 0.9991, 0.6413], ["N", 0.062, 0.5763, 0.9081], ["O", 0.038, 0.1307, 0.7502], ["Sm", 0.1674, 0.7043, 0.7351], ["O", 0.3339, 0.6337, 0.9128], ["Sm", 0.5357, 0.2203, 0.8632], ["Sm", 0.1825, 0.5002, 0.6719], ["O", 0.0462, 0.9357, 0.6957], ["Sm", 0.0109, 0.9262, 0.8627], ["Sm", 0.8561, 0.3763, 0.9346], ["O", 0.6604, 0.3245, 0.9644], ["Sm", 0.6336, 0.66, 0.8659], ["O", 0.846, 0.1822, 0.9625], ["O", 0.9692, 0.5327, 0.8158], ["O", 0.6291, 0.7839, 0.7071], ["Ti", 0.195, 0.686, 0.9365], ["O", 0.2666, 0.0678, 0.8487], ["O", 0.9875, 0.3213, 0.7872], ["Sm", 0.2605, 0.0233, 0.9289], ["O", 0.5, 0.5301, 0.6416], ["O", 0.7426, 0.2761, 0.7468], ["N", 0.8539, 0.685, 0.8535], ["O", 0.3968, 0.2194, 0.9], ["Sm", 0.2912, 0.2604, 0.7428], ["O", 0.5145, 0.097, 0.7972], ["Sm", 0.0315, 0.1742, 0.9319], ["O", 0.2958, 0.8517, 0.9141], ["O", 0.198, 0.5423, 0.7557], ["O", 0.1645, 0.3335, 0.9648]]}, "definitions": "The barrier for holes is the channel's valence edge less the insulator's, and that for electrons is the insulator's conduction edge less the channel's. By our own rule, the glass's valence edge passes over one filled level for every 20 anions, which in oxides usually puts it 0.2 to 0.7 eV under the highest, and with nitrogen can put it further. Its conduction edge passes over up to as many empty levels that are spread over fewer than ten atoms.", "notes_on_the_results": {"caveats": ["Half or more of this design's stacks partly crystallised, so its mean barriers aren't those of a wholly amorphous insulator."]}, "run_times": ["r²SCAN and HSE06 on the channel's crystal in our DFT code (8 atoms): 8 s on 16 vCPUs (Intel Xeon).", "melt, quench and vibrations of the glass with PET-MAD, 6 runs (99 atoms): 1,243 to 2,421 s each on 4 vCPUs (AMD EPYC, Intel Xeon).", "r²SCAN relaxation of the glass in our DFT code, 6 runs (99 atoms): 247 to 1,039 s each on 16 vCPUs (AMD EPYC, Intel Xeon).", "levels of the glass in our DFT code, once with HSE06 and twice with dielectric-dependent PBE0, 6 runs (99 atoms): 395 to 1,073 s each on 16 vCPUs (Intel Xeon).", "melt and quench of the insulator on the channel with PET-MAD, 10 runs (271 atoms): 730 to 1,606 s each on 16 vCPUs (AMD EPYC, Intel Xeon).", "r²SCAN relaxation of the stack in our DFT code, 10 runs (367 atoms): 254 to 468 s each on 16 vCPUs (AMD EPYC, Intel Xeon)."]}